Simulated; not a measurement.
{"material": "amorphous SiO₂/largely crystalline HfO₂ with an oxide layer of 50% Nd and 50% Sc, at 3.6×10¹⁴ cations/cm²", "family": "thinner and thicker dipole layers between amorphous silica and largely crystalline hafnia", "design": {"dopant": "Sc", "codopant": "Nd", "share": 50, "cations": 4}, "added_cations_1e14_per_cm2": {"Nd": 1.81, "Sc": 1.81}, "method": "Learned potentials made this structure. NEP89 quenched the two films, and PET-MAD relaxed them, and then, with every mass set to 25 u, melted the middle of the stack at 5000 K, held it at 3200 K for 4.5 ps, cooled it to 1400 K in 9 ps and then to 100 K, and relaxed it. r²SCAN in our DFT code at 500 eV (PAW, Γ point, dipole correction) then relaxed it for up to 12 steps, towards 0.12 eV/Å. Atoms tagged 0 stayed where the potentials put them, and those tagged 2 moved as one body. The undoped stacks' and crystalline oxides' values were calculated beforehand in our DFT code, with the same PAW files. A threshold shift is the vacuum step of a blank, which is the same stack with a layer of HfO₂, less this stack's. The learned potential is poor for open 4f shells, so it melted La in place of Nd, and only the DFT relaxation tells the two apart. There Nd is trivalent, with its 4f electrons held in the core, so their levels are left out of the gap. The blank's layer has as many cations as this one. What HSE06 adds to the blank is taken from a blank with eight. No cell was tested for whether bonds still join the silica to the hafnia.", "check_against_measurements": "At this dose the method failed its check. With La, Al and Y, mean shifts from the blank were 0.165 V off, where predicting no shift gives 0.166, though the three came out in the measured order. From the stack with no layer, which wasn't the check's zero, they were 0.05 V off. The measured values were interpolated or scaled from other doses, and the other elements and quantities are unchecked at this one. No measured shift was compared for Nd. Measured with Sc alone, in other stacks: −0.05 V for a whole film of its oxide, with fixed charge taken out (Adachi et al., ECS Transactions 11(4), 157, 2007).", "limits": "There is no silicon channel, gate metal or fixed charge, and the layer was put at the interface by hand. The potentials have no explicit long-range electrostatics. PET-MAD's energies favour large dipoles more than r²SCAN's do, so it probably exaggerates differences between layers. The slab's free faces can set its gap. The melt's height is fixed by an assumed volume for each oxide, which the added thickness mostly repeats.", "note": "This is one small glass. Its step scatters from glass to glass by 0.6 to 1.2 V, depending on the layer, so only the mean of many is a prediction. A state's shares are as our DFT code divides it among the atoms, and another division would give other shares.", "caution": "Some of these results are doubtful; see the notes after them.", "zero_of_the_shifts": "The blank only adds HfO₂ to HfO₂, which should shift nothing, yet its vacuum step lies 0.21 ± 0.05 V from that of the stack with no layer, for an unknown cause. So the zero of these shifts is unsure by about that much, and those from the blank were mostly more negative than the measured ones.", "threshold_shift_of_all_cells_V": {"mean": -0.239, "standard_error": 0.07, "cells": 127, "mean_from_the_stack_with_no_layer": -0.028}, "r2SCAN": {"vacuum_step_hafnia_less_silica_eV": -1.696, "slab_gap_eV": 3.966, "highest_filled_state_shares": {"O": 0.95, "Si": 0.03, "Hf": 0.01, "Sc": 0.01, "Nd": 0.0}, "lowest_empty_state_shares": {"O": 0.46, "Si": 0.0, "Hf": 0.53, "Sc": 0.0, "Nd": 0.0}, "threshold_shift_V": 0.165, "largest_force_left_eV_per_angstrom": 0.113, "dopants": {"Nd": {"effective_coordination_number": 4.97, "oxygen_bond_angstrom": 2.375, "share_of_its_oxygens_on_Si": 0.45, "share_of_its_oxygens_on_Hf": 0.64}, "Sc": {"effective_coordination_number": 4.05, "oxygen_bond_angstrom": 2.032, "share_of_its_oxygens_on_Si": 0.75, "share_of_its_oxygens_on_Hf": 0.25}}, "Si_O_Si_bridges": 42, "oxygens_on_one_Si": 12, "O_O_bonds": 0}, "structure_from_the_learned_potentials": {"cell_angstrom": [10.5, 10.5, 28.0], "elements": "O O O O O O Si O Si Si Si O O O O O Si Si Si O O O O O O Si Si Si O O O Si O O O O Si O O O O Si O O O O Si Si O O Si Si O O Si O O O O O Si Si Si Si O O O Si O O O Si O O Hf O O Hf Hf Hf O O O Hf O O O O Hf O O O Hf O O Hf O O O O Hf O Hf O O Hf O O O O O O Hf Hf Hf O Hf Hf O O O Hf Hf O Hf O O O Hf O Hf O O O O O O O O Hf Hf O O Hf O O Sc O Sc Nd O O Nd O", "tags": "0100011001001011101011011001110111101000011011110111000011000001101010102222111211211221221221212221112212222111221111111222111212112121212222111111111111", "positions_angstrom": [[2.609, 7.785, 8.365], [10.233, 2.481, 12.696], [5.663, 5.964, 8.582], [4.306, 8.141, 6.416], [8.296, 1.01, 6.253], [5.807, 10.437, 12.996], [10.091, 4.022, 12.055], [8.242, 5.737, 7.576], [5.286, 4.387, 8.515], [6.636, 7.574, 13.945], [10.488, 8.053, 6.53], [6.395, 3.799, 7.506], [3.216, 3.071, 11.938], [2.153, 3.563, 5.796], [4.946, 3.91, 10.045], [1.091, 9.584, 9.806], [3.501, 4.144, 10.771], [8.825, 5.439, 6.09], [1.259, 8.055, 9.215], [3.838, 4.085, 7.853], [5.608, 1.048, 10.628], [3.383, 5.635, 11.41], [0.274, 1.742, 6.086], [9.42, 0.02, 13.482], [2.974, 1.776, 14.232], [6.728, 1.001, 6.583], [0.624, 3.317, 6.331], [2.164, 0.347, 14.421], [7.706, 6.97, 9.865], [9.781, 0.568, 10.935], [6.477, 1.127, 8.211], [6.017, 0.032, 9.407], [2.075, 7.386, 12.766], [7.018, 9.465, 10.194], [5.434, 2.507, 12.996], [6.797, 8.0, 7.6], [0.863, 3.341, 9.433], [1.538, 8.068, 6.012], [9.853, 0.628, 8.281], [2.889, 5.972, 6.341], [6.051, 10.086, 6.159], [1.885, 6.203, 11.717], [1.212, 1.76, 9.607], [4.785, 4.361, 5.436], [5.361, 4.667, 16.809], [2.196, 4.13, 9.834], [3.86, 2.84, 13.392], [0.229, 0.481, 9.64], [9.567, 6.902, 5.792], [10.126, 3.769, 10.411], [6.152, 1.233, 12.171], [7.74, 8.155, 11.003], [9.976, 4.324, 5.761], [4.895, 9.647, 8.481], [7.15, 6.618, 8.394], [6.222, 2.207, 5.599], [1.686, 10.269, 13.009], [1.188, 7.043, 10.473], [7.487, 4.775, 5.327], [0.604, 3.731, 7.885], [3.409, 4.463, 6.319], [5.507, 8.925, 7.162], [6.265, 3.812, 5.886], [9.304, 1.173, 12.362], [0.858, 0.393, 15.471], [0.049, 7.833, 8.182], [0.88, 5.034, 12.268], [2.859, 7.511, 6.781], [6.909, 7.593, 12.335], [9.984, 9.557, 6.181], [5.136, 8.087, 14.303], [9.77, 0.587, 6.674], [8.889, 3.633, 20.659], [1.896, 8.884, 20.666], [7.14, 10.298, 21.144], [3.64, 1.238, 22.673], [10.49, 10.249, 18.937], [2.185, 2.704, 18.728], [0.509, 6.547, 17.411], [5.391, 2.385, 22.247], [2.143, 5.704, 16.337], [7.032, 2.417, 18.475], [3.645, 8.929, 22.624], [0.138, 1.162, 17.247], [5.799, 10.071, 16.901], [1.892, 6.162, 20.856], [7.142, 6.489, 22.668], [10.391, 5.109, 18.732], [7.141, 5.048, 21.143], [1.892, 3.634, 20.662], [0.107, 2.483, 18.816], [5.394, 3.631, 20.66], [3.641, 10.297, 21.147], [7.279, 10.094, 18.993], [8.891, 8.882, 20.662], [9.417, 9.262, 15.07], [0.143, 6.489, 22.67], [5.39, 0.911, 20.858], [7.142, 1.239, 22.669], [8.794, 4.551, 12.833], [3.327, 4.107, 16.307], [0.243, 8.143, 14.299], [8.89, 2.386, 22.244], [3.643, 3.68, 22.618], [1.642, 3.122, 16.861], [1.894, 7.633, 22.248], [1.892, 0.912, 20.858], [0.141, 1.24, 22.671], [3.643, 6.487, 22.669], [4.055, 2.526, 17.61], [3.879, 4.117, 14.396], [2.027, 0.775, 18.032], [0.141, 10.299, 21.147], [3.642, 5.048, 21.142], [8.99, 8.745, 18.512], [9.005, 10.23, 16.904], [8.885, 3.733, 18.349], [6.768, 6.165, 17.004], [7.331, 7.593, 18.376], [9.008, 2.306, 16.793], [0.276, 7.756, 18.966], [5.392, 7.634, 22.244], [1.892, 2.385, 22.246], [0.141, 8.93, 22.622], [5.562, 8.834, 18.439], [3.766, 9.667, 19.056], [3.516, 4.484, 19.023], [8.891, 0.909, 20.856], [1.858, 9.298, 18.581], [5.39, 8.883, 20.659], [5.409, 3.649, 18.581], [8.338, 4.814, 16.667], [5.392, 6.16, 20.854], [6.682, 1.518, 15.383], [7.139, 8.931, 22.619], [1.849, 8.16, 17.009], [7.142, 3.682, 22.62], [7.741, 1.685, 12.262], [0.138, 3.681, 22.617], [0.141, 5.049, 21.143], [8.892, 7.634, 22.247], [8.892, 6.161, 20.856], [9.486, 7.661, 16.715], [7.296, 0.958, 17.154], [7.534, 8.731, 14.714], [5.077, 7.342, 17.244], [0.497, 8.794, 12.41], [9.238, 8.423, 11.488], [5.418, 10.106, 14.867], [7.573, 3.73, 14.563], [6.865, 6.191, 14.83], [3.35, 9.933, 15.092], [2.939, 7.591, 14.944], [7.079, 4.953, 18.94]]}, "structure_after_r2SCAN": {"cell_angstrom": [10.5, 10.5, 28.0], "elements": "O O O O O O Si O Si Si Si O O O O O Si Si Si O O O O O O Si Si Si O O O Si O O O O Si O O O O Si O O O O Si Si O O Si Si O O Si O O O O O Si Si Si Si O O O Si O O O Si O O Hf O O Hf Hf Hf O O O Hf O O O O Hf O O O Hf O O Hf O O O O Hf O Hf O O Hf O O O O O O Hf Hf Hf O Hf Hf O O O Hf Hf O Hf O O O Hf O Hf O O O O O O O O Hf Hf O O Hf O O Sc O Sc Nd O O Nd O", "tags": "0100011001001011101011011001110111101000011011110111000011000001101010102222111211211221221221212221112212222111221111111222111212112121212222111111111111", "positions_angstrom": [[2.609, 7.785, 8.365], [10.217, 2.604, 12.664], [5.663, 5.964, 8.582], [4.306, 8.141, 6.416], [8.296, 1.01, 6.253], [5.903, 10.628, 12.911], [10.099, 4.135, 12.016], [8.242, 5.737, 7.576], [5.286, 4.387, 8.515], [6.531, 7.711, 13.782], [10.488, 8.053, 6.53], [6.395, 3.799, 7.506], [3.16, 3.14, 11.856], [2.153, 3.563, 5.796], [4.948, 3.946, 10.047], [1.105, 9.597, 9.794], [3.488, 4.227, 10.718], [8.825, 5.439, 6.09], [1.257, 8.062, 9.195], [3.838, 4.085, 7.853], [5.545, 1.097, 10.551], [3.375, 5.716, 11.362], [0.274, 1.742, 6.086], [9.32, 0.193, 13.4], [3.125, 1.9, 14.131], [6.728, 1.001, 6.583], [0.624, 3.317, 6.331], [2.17, 0.555, 14.236], [7.745, 7.002, 9.835], [9.85, 0.614, 10.92], [6.477, 1.127, 8.211], [5.998, 0.052, 9.382], [2.056, 7.549, 12.612], [7.042, 9.525, 10.13], [5.472, 2.71, 12.801], [6.797, 8.0, 7.6], [0.886, 3.377, 9.423], [1.538, 8.068, 6.012], [9.853, 0.628, 8.281], [2.889, 5.972, 6.341], [6.051, 10.086, 6.159], [1.873, 6.282, 11.662], [1.253, 1.795, 9.579], [4.785, 4.361, 5.436], [5.361, 4.933, 16.579], [2.198, 4.215, 9.772], [3.918, 2.998, 13.259], [0.27, 0.518, 9.611], [9.567, 6.902, 5.792], [10.156, 3.832, 10.387], [6.176, 1.406, 12.032], [7.743, 8.222, 10.927], [9.976, 4.324, 5.761], [4.895, 9.647, 8.481], [7.15, 6.618, 8.394], [6.222, 2.207, 5.599], [1.69, 10.497, 12.819], [1.131, 7.006, 10.393], [7.487, 4.775, 5.327], [0.604, 3.731, 7.885], [3.409, 4.463, 6.319], [5.507, 8.925, 7.162], [6.265, 3.812, 5.886], [9.286, 1.326, 12.263], [0.878, 0.72, 15.242], [0.049, 7.833, 8.182], [0.905, 5.114, 12.271], [2.859, 7.511, 6.781], [6.831, 7.688, 12.194], [9.984, 9.557, 6.181], [5.04, 8.252, 14.111], [9.77, 0.587, 6.674], [8.873, 3.983, 20.376], [1.88, 9.234, 20.383], [7.123, 10.648, 20.862], [3.623, 1.588, 22.39], [10.464, 10.56, 18.661], [2.151, 2.994, 18.481], [0.479, 6.834, 17.174], [5.375, 2.735, 21.964], [2.132, 5.985, 16.084], [7.052, 2.723, 18.234], [3.629, 9.279, 22.341], [0.122, 1.474, 16.95], [5.835, 10.342, 16.638], [1.876, 6.512, 20.574], [7.126, 6.839, 22.386], [10.401, 5.412, 18.517], [7.125, 5.398, 20.86], [1.876, 3.984, 20.379], [0.071, 2.785, 18.553], [5.378, 3.981, 20.377], [3.624, 10.647, 20.865], [7.265, 10.427, 18.731], [8.875, 9.232, 20.38], [9.323, 9.383, 14.898], [0.126, 6.838, 22.388], [5.374, 1.26, 20.576], [7.125, 1.589, 22.386], [8.796, 4.714, 12.726], [3.316, 4.392, 16.098], [0.299, 8.389, 14.188], [8.874, 2.736, 21.961], [3.626, 4.03, 22.335], [1.614, 3.42, 16.617], [1.877, 7.983, 21.966], [1.876, 1.262, 20.575], [0.124, 1.59, 22.388], [3.627, 6.837, 22.386], [4.027, 2.781, 17.397], [3.903, 4.311, 14.207], [1.991, 1.08, 17.775], [0.125, 10.649, 20.864], [3.626, 5.398, 20.86], [8.963, 9.058, 18.272], [8.985, 10.51, 16.624], [8.887, 4.024, 18.103], [6.757, 6.454, 16.833], [7.297, 7.912, 18.184], [8.986, 2.619, 16.507], [0.245, 8.06, 18.717], [5.376, 7.984, 21.962], [1.875, 2.735, 21.964], [0.124, 9.28, 22.339], [5.544, 9.14, 18.185], [3.748, 9.984, 18.769], [3.504, 4.797, 18.727], [8.875, 1.259, 20.573], [1.84, 9.611, 18.303], [5.374, 9.232, 20.377], [5.396, 3.905, 18.32], [8.377, 5.139, 16.455], [5.376, 6.51, 20.571], [6.61, 1.915, 15.205], [7.123, 9.281, 22.336], [1.796, 8.43, 16.768], [7.125, 4.032, 22.338], [7.757, 1.851, 12.008], [0.122, 4.031, 22.335], [0.125, 5.399, 20.861], [8.876, 7.984, 21.965], [8.876, 6.511, 20.574], [9.397, 7.895, 16.52], [7.296, 1.272, 16.889], [7.459, 8.828, 14.559], [5.06, 7.626, 17.022], [0.504, 8.988, 12.267], [9.222, 8.504, 11.457], [5.306, 10.266, 14.692], [7.555, 4.024, 14.47], [6.775, 6.336, 14.651], [3.274, 10.07, 14.94], [2.849, 7.814, 14.746], [7.048, 5.271, 18.677]]}, "notes_on_the_results": {"known_limit": "Where our DFT code holds a lanthanide's 4f shell in the core, it uses pslibrary's PAW files with an added f projector. That projector was set by agreement with VASP, so a repeat in VASP isn't wholly independent. "}, "run_times": ["melt and quench of 2 cells with the learned potential PET-MAD, 64 runs (154 atoms): 2,997 to 4,966 s each on 4 vCPUs (AMD EPYC, Intel Xeon).", "r²SCAN relaxation in our DFT code, 128 runs (154 atoms): 98 to 805 s each on 16 vCPUs (AMD EPYC, Intel Xeon).", "HSE06 single point in our DFT code, 4 runs (154 atoms): 372 to 585 s each on 16 vCPUs (AMD EPYC)."]}